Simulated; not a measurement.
{"formula": "ScRh6P4", "space_group": "P-6", "property": "relaxed structure and formation energy", "method": {"name": "r²SCAN", "program": "dft", "known_error": "On compounds other than oxides and halides in our tests, it missed measured formation enthalpies by 0.06 eV per atom and volumes by 1.6% on average. Its competing phases and elements may have used one too. Put on one zero, their energies agreed within 0.13 meV per atom in nine of ten, but about one magnetic run in fifty ended in another state."}, "notes": ["A learned potential took the relaxation's first steps, and DFT finished it. No distortion of lower symmetry was looked for, except any that an order of spins or orbitals brings, so the crystal may be unstable against one.", "The hull is built from a list of measured and predicted phases of these elements, in the same method. Most of those were relaxed by a learned potential and then loosely by DFT, which in a few left the potential's cell as it was.", "In our tests the cohesive energies of 22 transition metals missed by 0.4 eV per atom on average, and a compound carries its elements' errors in proportion.", "The states at the Fermi level are averaged over about 0.1 eV.", "A label such as Rh1 counts that element's sites, in the structure's order."], "caution": "Some of these results are doubtful; see the notes after them.", "values": {"formation_energy_eV_per_atom": -0.953, "energy_above_hull_meV_per_atom": 46, "cohesive_energy_eV_per_atom": 5.52, "band_gap_eV": 0.0, "states_at_fermi_level_per_eV_per_atom": 0.39, "unenhanced_sommerfeld_coefficient_mJ_per_K2_per_mol_of_atoms": 0.93, "density_g_per_cm3": 8.48, "volume_Å3_per_atom": 14.0, "magnetic_order": "none", "dimensions_of_bonding": 3, "is_polar": false, "nearest_neighbours_Å": {"Rh–P": 2.23, "Sc–P": 2.87}, "neighbours": {"Sc": "6 P at 2.87 Å, 9 Rh (6 at 2.98 and 3 at 3.23 Å) and 2 Sc at 3.68 Å [ScP₆ trigonal prism]", "Rh1": "5 P (2 at 2.32, 1 at 2.42 and 2 at 2.74 Å), 6 Rh (2 at 2.80, 2 at 2.82 and 2 at 2.86 Å) and 1 Sc at 3.23 Å", "Rh2": "4 P (1 at 2.23, 1 at 2.32 and 2 at 2.49 Å), 6 Rh (2 at 2.80, 2 at 2.86 and 2 at 2.90 Å) and 2 Sc at 2.98 Å [RhP₄ tetrahedron, uneven bonds, angles 95 to 116°]", "P1": "9 Rh (3 at 2.42 and 6 at 2.49 Å)", "P2": "6 Rh (1 at 2.23, 3 at 2.32 and 2 at 2.74 Å) and 2 Sc at 2.87 Å"}, "lowest_mixture_of_other_formulas": [{"formula": "Rh2P", "space_group": "Fm-3m", "share_of_atoms": 0.818, "formation_energy_eV_per_atom": -0.844, "structure_is_from": "the Materials Project"}, {"formula": "ScP", "space_group": "Fm-3m", "share_of_atoms": 0.182, "formation_energy_eV_per_atom": -1.693, "structure_is_from": "the Materials Project"}], "energy_above_that_mixture_meV_per_atom": 46}, "structure": {"cell": {"a": 6.949, "c": 3.683}, "sites": [["Sc", "1a", 0, 0, 0], ["Rh", "3j", 0.4947, 0.066, 0], ["Rh", "3k", 0.1738, 0.7842, 0.5], ["P", "1c", "1/3", "2/3", 0], ["P", "3k", 0.3649, 0.1703, 0.5]], "relaxed_in": "r²SCAN", "before_relaxation": {"source": "a calculated one from the Materials Project", "space_group": "P-6", "cell": {"a": 7.009, "c": 3.676}, "sites": [["Sc", "1a", 0, 0, 0], ["Rh", "3j", 0.5181, 0.0655, 0], ["Rh", "3k", 0.1845, 0.7985, 0.5], ["P", "1c", "1/3", "2/3", 0], ["P", "3k", 0.3736, 0.1822, 0.5]]}}, "notes_on_the_results": {"notes": ["In a separate calculation of its elastic constants at 0 K, a strain lowered the structure's energy, so it came out mechanically unstable. These values are for it undistorted.", "The formation energy is relative to hcp Sc (ferromagnetic in r²SCAN, unlike the real metal; the moments lower it by about 40 meV per atom), fcc Rh and black P (measured enthalpies usually start from red P or else from white P, which lies higher).", "Learned potentials relaxed some other structures of this formula and put them higher, and DFT didn't calculate them, so one may still be lower. The nearest is in space group P-6m2, and is estimated to lie about 5 meV per atom higher.", "The relaxed crystal is itself among the listed phases, one from the Materials Project, and the Materials Project or the COD lists a sample in its space group.", "No lower state came from starting with parallel spins."]}, "run_times": {"relaxation_and_ground_state": ["r²SCAN single point, 5 runs (11 atoms): from 11 s (250 k-points, light settings) to 23 s (686 k-points) on 4 vCPUs (AMD EPYC), summing to 80 s.", "r²SCAN relaxation (11 atoms, 270 k-points, 6 steps): 11 s on 16 vCPUs (AMD EPYC).", "r²SCAN single point with band energies (11 atoms, 396 k-points, bands at 192 k-points): 12 s on 16 vCPUs (AMD EPYC).", "Together these used 11 vCPU-minutes."]}}